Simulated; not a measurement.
{"formula": "C8H20ClLiO8", "space_group": "C2/c", "property": "effective masses", "method": {"name": "r²SCAN+rVV10 without spin–orbit coupling or phonons, as the bare bands' conductivity masses, averaged over each edge's carriers at 300 K", "program": "The DFT code and BoltzTraP2 26.3.1"}, "notes": ["A carrier's mass is the harmonic mean over directions.", "The distance to the next band is the least at one k-point, among the states within 0.1 eV of the edge.", "Coordinates of k are in the reciprocal axes of the conventional cell.", "The remaining notes are on the crystal's structure and ground state.", "In a crystal of molecules, the gap in r²SCAN+rVV10 was typically 35 to 45% narrower than by G₀W₀ in our tests."], "caution": "Some of these results are doubtful; see the notes after them.", "structure": {"cell": {"a": 12.595, "b": 8.758, "c": 11.98, "beta": 105.07}, "sites": [["Li", "4e", 0, 0.0743, 0.25], ["H", "8f", 0.0182, 0.4281, 0.1278], ["H", "8f", 0.0209, 0.2744, 0.4731], ["H", "8f", 0.1099, 0.3616, 0.0466], ["H", "8f", 0.1041, 0.0321, 0.0182], ["H", "8f", 0.1557, 0.3732, 0.3039], ["H", "8f", 0.1922, 0.1232, 0.9443], ["H", "8f", 0.2068, 0.3063, 0.5831], ["H", "8f", 0.247, 0.3103, 0.2216], ["H", "8f", 0.2586, 0.0561, 0.304], ["H", "8f", 0.2438, 0.0261, 0.5449], ["C", "8f", 0.047, 0.3275, 0.0899], ["C", "8f", 0.1719, 0.0147, 0.9792], ["C", "8f", 0.1822, 0.2743, 0.2615], ["C", "8f", 0.2261, 0.1493, 0.3465], ["O", "8f", 0.049, 0.1444, 0.6791], ["O", "8f", 0.0842, 0.3388, 0.8221], ["O", "8f", 0.0902, 0.2161, 0.1766], ["O", "8f", 0.138, 0.0962, 0.3901], ["Cl", "4e", 0, 0.7561, 0.25]], "relaxed_in": "r²SCAN+rVV10", "starting_structure": "a measured one from the Crystallography Open Database"}, "values": {"electron_mass_mₑ": 1.7, "electron_masses_by_direction_mₑ": {"at 10° from [10−1]": 0.93, "at 13° from [101]": 2.0, "along b": 6.5}, "electron_density_of_states_mass_mₑ": 2.8, "effective_density_of_conduction_states_at_300_K_per_cm3": 1.2e+20, "conduction_bottom_at": "Γ", "distance_to_the_next_conduction_band_eV": 0.17, "hole_mass_mₑ": 13, "hole_masses_by_direction_mₑ": {"at 5° from [10−1]": 5.9, "along b": 30, "at 2° from [101]": 40}, "hole_density_of_states_mass_mₑ": 13, "effective_density_of_valence_states_at_300_K_per_cm3": 1.2e+21, "valence_top_at": "near k = (0.5, 0, −0.39)", "distance_to_the_next_valence_band_eV": 0.0}, "ground_state": {"method": "r²SCAN+rVV10", "program": "dft", "energy_above_hull_meV_per_atom": 428, "magnetic_order": "none"}, "notes_on_the_results": {"notes": ["A check of the slopes at some points suggests that the interpolation makes the holes about 12% too heavy.", "The remaining notes are on the crystal's structure and ground state.", "Its volume ends 8% smaller than in the measured structure from which it began. The calculation leaves out thermal and zero-point expansion."], "on_the_method": {"known_error": "We have no test on crystals of molecules or on bands as narrow as its holes', whose masses depend strongly on the functional, and whose real carriers often hop as small polarons."}}, "run_times": {"this_property": ["r²SCAN+rVV10 single point with band energies, 7 runs (76 atoms, 18 k-points): from 11 s (bands at 2 k-points) to 1.7 min (bands at 320 k-points) on 16 vCPUs (Intel Xeon), summing to 6.5 min.", "BoltzTraP2, band interpolation and Boltzmann transport (76 atoms, 11 bands, 568 irreducible k-points): 12 s on 4 vCPUs (AMD EPYC).", "Together these used 1.8 vCPU-hours."]}}